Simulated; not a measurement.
{"formula": "MgHBr", "space_group": "Pbca", "property": "relaxed structure and formation energy", "method": {"name": "r²SCAN+rVV10", "program": "dft", "known_error": "On layered crystals in our tests, it missed measured formation enthalpies by 0.08 eV per atom and volumes by 1.9% on average. Its competing phases and elements may have used any of our builds. Put on one zero, their energies agreed within 0.13 meV per atom in nine of ten, but about one magnetic run in fifty ended in another state."}, "notes": ["A learned potential took the relaxation's first steps, and DFT finished it. No distortion of lower symmetry was looked for, except any that an order of spins or orbitals brings, so the crystal may be unstable against one.", "The hull is built from a list of measured and predicted phases of these elements, in the same method. Most of those were relaxed by a learned potential and then loosely by DFT, which in a few left the potential's cell as it was.", "The formation energy leaves out zero-point energy, which matters with so much hydrogen.", "The formation energy is relative to hcp Mg, H₂ molecules and solid Br₂.", "The gap in r²SCAN+rVV10 is typically 20 to 30% too narrow, by our tests."], "values": {"formation_energy_eV_per_atom": -0.916, "energy_above_hull_meV_per_atom": 78, "cohesive_energy_eV_per_atom": 2.79, "band_gap_eV": 4.7, "gap_is_direct": false, "least_direct_gap_eV": 4.89, "density_g_per_cm3": 3.14, "volume_Å3_per_atom": 18.55, "magnetic_order": "none", "dimensions_of_bonding": 2, "is_polar": false, "nearest_neighbours_Å": {"Mg–H": 1.9, "Mg–Br": 2.69}, "neighbours": {"Mg": "3 H (1 at 1.90, 1 at 1.91 and 1 at 1.95 Å) and 3 Br (1 at 2.69, 1 at 2.70 and 1 at 2.74 Å)", "H": "3 Mg (1 at 1.90, 1 at 1.91 and 1 at 1.95 Å)", "Br": "3 Mg (1 at 2.69, 1 at 2.70 and 1 at 2.74 Å)"}, "shortest_distances_of_other_pairs_Å": {"Mg–Mg": 3.08}, "lowest_mixture_of_other_formulas": [{"formula": "MgBr2", "space_group": "P-3m1", "share_of_atoms": 0.5, "formation_energy_eV_per_atom": -1.71, "structure_is_from": "the Materials Project"}, {"formula": "MgH2", "space_group": "P4_2/mnm", "share_of_atoms": 0.5, "formation_energy_eV_per_atom": -0.277, "structure_is_from": "the Materials Project"}], "energy_above_that_mixture_meV_per_atom": 78}, "structure": {"cell": {"a": 5.623, "b": 6.453, "c": 12.27}, "sites": [["Mg", "8c", 0.2084, 0.1318, 0.0431], ["H", "8c", 0.0769, 0.6416, 0.5466], ["Br", "8c", 0.0497, 0.5791, 0.8508]], "relaxed_in": "r²SCAN+rVV10", "before_relaxation": {"source": "a calculated one from the Alexandria database", "space_group": "Pbca", "cell": {"a": 5.614, "b": 6.54, "c": 13.467}, "sites": [["Mg", "8c", 0.2118, 0.1297, 0.0383], ["H", "8c", 0.0752, 0.6431, 0.5418], ["Br", "8c", 0.0439, 0.5806, 0.8609]]}}, "notes_on_the_results": {"notes": ["Through its 3 H and 3 Br, Mg shares edges with 6 Mg.", "The strongest bonds, judged by their lengths, form layers, and the shortest contact between those is Br–Br at 3.74 Å.", "Another structure of this formula, one built by analogy with a form of CaHBr, in space group P4/nmm, lies 41 meV per atom above the crystal.", "No moments survive from a start with parallel spins.", "The band gap is indirect, from the zone-boundary point k = (0.5, 0, 0) to a point near k = (0.29, 0.24, 0). The least direct gap lies at a point near k = (0.36, 0.25, 0.05). Here k is in the reciprocal axes of the conventional cell."]}, "run_times": {"relaxation_and_ground_state": ["The learned potential PET-MAD, first guess at the structure, which DFT may not use (24 atoms): 18 s on 4 vCPUs (AMD EPYC).", "r²SCAN+rVV10 single point (24 atoms, 24 k-points, spin-polarised): 8 s on 16 vCPUs (Intel Xeon).", "r²SCAN+rVV10 relaxation, 2 runs (24 atoms): 9 s (100 k-points, 2 steps) and 12 s (24 k-points, 7 steps) on 16 vCPUs (Intel Xeon).", "r²SCAN+rVV10 single point with band energies, 3 runs (24 atoms, 24 k-points): from 5 s (bands at 15 k-points) to 13 s (bands at 49 k-points) on 16 vCPUs (Intel Xeon), summing to 25 s.", "r²SCAN+rVV10 single point with band energies (24 atoms, 24 k-points, bands at 5 k-points): 11 s on 4 vCPUs (Intel Xeon).", "Together these used 16 vCPU-minutes."]}}